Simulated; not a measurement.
{"material": "amorphous Al₅₁Sr₄₉ oxide", "family": "amorphous high-κ oxides", "design": {"base": "Al", "second": "Sr", "second_percent": 49, "third": null, "third_percent": 0, "fourth": null, "fourth_percent": 0, "nitrogen": 0}, "nominal_atomic_percent": {"Al": 22.62, "O": 55.65, "Sr": 21.73}, "method": "One cell of this glass, which learned potentials quenched from the melt and DFT then relaxed. One cell's values scatter about the glass's. Springs kept the hot anions from pairing. So fast a quench leaves more disorder than a real glass has, and the composition may really crystallise or unmix. VASP then calculated the cells in r²SCAN+rVV10 at one k-point, without spin. A cell counts as relaxed if no force is over 0.15 eV/Å. A learned potential proposes how the ions follow a strain or a field, and directions in which it slides are pinned. That can leave one cell's modulus a fifth too high. The moduli are Voigt's averages, an upper bound. Neighbours are counted within 1.32 times the cation's usual distance to its three nearest anions, and their means are over the cations. The mean bond length averages each kind of bond's median. The formation energy is from the elements' crystals and molecules, whose runs had their own cutoff and k-meshes, with no correction. The electrons' responses are plain r²SCAN's. The spectrum is of independent electrons on a finer mesh, with the empty bands raised by HSE06's shift. Tauc's line is fitted where α is 30,000 to 200,000 per cm, and no gap is given where it ends well below the cells' lowest transitions. The index is at 633 nm, from ε∞ in a finite field, with that spectrum's dispersion.", "check_against_measurements": {"summary": "Against measurements on dense films and bulk glasses of oxides and oxynitrides, this method's mean error, and its root-mean-square error in a change, were: density 1% low and 5% (45 cases); Young's modulus 18% low and 21% (29 cases); index 1% high and 3% (34 cases); dielectric constant κ 3% low and 37% (76 cases); Tauc gap 13% low and 23% (31 cases, and 1 with no value). Over amorphous materials of all sorts, they were 1% high and 2% for 50 bond lengths, and 1% high and 13% for 53 coordination numbers. No formation energy or thermal conductivity was compared.", "properties": {"density": {"bar": "met", "least_change_taken_as_resolved": "12%"}, "Young's modulus": {"bar": "missed, with an error in a change of 21% (23% among films), against a bar of 11% and 64% for predicting no change", "least_change_taken_as_resolved": "26%"}, "refractive index": {"bar": "missed, with an error in a change of 4.1% among films, against a bar of 3.5% and 19% for predicting no change", "least_change_taken_as_resolved": "7%"}, "dielectric constant κ": {"bar": "missed, with an error in a change of 37% (45% among films), against a bar of 15% and 90% for predicting no change", "least_change_taken_as_resolved": "57%"}, "Tauc gap": {"bar": "missed, with an error in a change of 23%, against a bar of 9% and 39% for predicting no change", "least_change_taken_as_resolved": "26%"}, "mean bond length": {"bar": "missed, with an error in a change of 2.7% among films, against a bar of 2% and 22% for predicting no change", "least_change_taken_as_resolved": "4%"}, "mean coordination number": {"bar": "missed, with an error in a change of 13% (15% among films), against a bar of 10% and 69% for predicting no change", "least_change_taken_as_resolved": "17%"}}}, "atoms_in_the_cell": {"Al": 22, "O": 54, "Sr": 21}, "density_g_per_cm3": 3.805, "youngs_modulus_gpa": 79.876, "mean_coordination": 5.186, "mean_bond_length_angstrom": 2.267, "formation_energy_ev_per_atom": -3.227, "bulk_modulus_gpa": 64.108, "shear_modulus_gpa": 30.904, "failures": [], "structure_from_the_learned_potential": {"cubic_cell_side_angstrom": 11.292, "positions_angstrom": {"Al": [[5.129, 9.417, 9.879], [9.642, 10.359, 5.567], [7.912, 4.715, 0.78], [3.425, 0.784, 8.689], [8.781, 4.991, 5.102], [1.317, 6.892, 1.227], [7.333, 6.695, 2.925], [0.348, 10.949, 7.959], [4.219, 6.369, 8.954], [1.929, 6.629, 6.384], [9.171, 1.927, 1.207], [8.257, 2.94, 9.876], [2.473, 2.977, 2.437], [4.876, 8.21, 4.059], [2.062, 4.456, 10.646], [9.465, 7.409, 1.042], [0.57, 4.183, 4.94], [2.909, 5.486, 3.676], [2.282, 9.492, 4.438], [7.758, 4.368, 7.25], [10.826, 8.093, 7.497], [2.387, 9.584, 1.906]], "O": [[5.866, 6.026, 8.555], [3.691, 9.34, 3.255], [9.601, 7.727, 8.667], [10.799, 0.092, 6.435], [8.635, 3.424, 5.962], [3.519, 4.975, 9.794], [8.232, 0.474, 1.203], [0.421, 6.568, 7.227], [8.697, 8.72, 0.251], [4.233, 6.592, 3.831], [6.606, 9.257, 8.989], [7.596, 1.659, 8.915], [6.741, 5.846, 1.465], [4.254, 1.547, 7.346], [10.574, 0.043, 9.303], [10.43, 5.131, 4.483], [3.727, 3.979, 3.217], [1.966, 10.655, 0.6], [5.267, 9.783, 0.276], [9.817, 10.507, 3.837], [1.096, 3.3, 3.52], [7.966, 10.645, 5.922], [2.056, 5.213, 5.288], [6.066, 1.31, 4.136], [8.977, 7.176, 2.713], [3.579, 1.86, 10.056], [2.59, 8.052, 1.079], [1.13, 9.698, 3.142], [3.326, 6.589, 7.425], [5.31, 8.434, 5.711], [3.881, 10.443, 9.151], [1.172, 5.931, 11.087], [7.354, 5.381, 4.097], [4.164, 7.879, 9.848], [11.149, 7.838, 1.307], [10.018, 8.683, 6.042], [8.502, 3.471, 1.915], [7.07, 3.802, 10.856], [9.238, 5.796, 0.243], [1.533, 6.005, 2.702], [8.751, 4.162, 8.682], [1.999, 3.485, 0.828], [9.62, 2.557, 10.88], [6.145, 3.772, 6.965], [1.699, 0.748, 8.308], [6.344, 8.155, 3.094], [2.907, 1.323, 2.637], [0.97, 3.687, 9.487], [2.542, 10.813, 5.461], [10.776, 1.575, 1.825], [0.834, 9.241, 7.983], [0.538, 2.999, 6.177], [2.007, 8.027, 5.331], [8.119, 5.941, 6.499]], "Sr": [[5.478, 5.888, 6.046], [10.103, 2.175, 7.565], [7.566, 8.472, 6.862], [5.343, 3.361, 9.23], [6.278, 3.415, 3.135], [6.718, 1.351, 6.575], [10.672, 5.552, 9.317], [7.647, 7.138, 9.832], [7.344, 10.705, 3.304], [0.779, 1.517, 10.748], [3.525, 9.246, 7.08], [10.947, 4.244, 1.833], [10.953, 7.643, 4.012], [10.432, 10.343, 1.548], [1.91, 8.983, 10.156], [4.149, 0.578, 0.671], [3.849, 1.385, 4.852], [8.28, 10.76, 10.124], [2.329, 3.314, 7.637], [4.919, 7.529, 1.052], [0.47, 0.916, 4.107]]}}, "structure_relaxed_by_dft": {"cubic_cell_side_angstrom": 11.29, "positions_angstrom": {"Al": [[5.114, 9.415, 9.885], [9.634, 10.362, 5.566], [7.909, 4.718, 0.787], [3.414, 0.78, 8.688], [8.786, 4.996, 5.107], [1.328, 6.889, 1.224], [7.335, 6.698, 2.934], [0.344, 10.936, 7.962], [4.21, 6.366, 8.958], [1.931, 6.624, 6.377], [9.176, 1.928, 1.205], [8.253, 2.942, 9.886], [2.467, 2.97, 2.439], [4.875, 8.219, 4.057], [2.057, 4.439, 10.632], [9.469, 7.404, 1.039], [0.576, 4.187, 4.938], [2.916, 5.492, 3.672], [2.27, 9.488, 4.436], [7.764, 4.372, 7.255], [10.822, 8.084, 7.477], [2.392, 9.589, 1.904]], "O": [[5.86, 6.025, 8.56], [3.687, 9.349, 3.257], [9.594, 7.732, 8.651], [10.769, 0.099, 6.456], [8.656, 3.43, 5.978], [3.503, 4.956, 9.762], [8.237, 0.474, 1.186], [0.419, 6.558, 7.214], [8.697, 8.715, 0.251], [4.239, 6.599, 3.829], [6.591, 9.245, 8.991], [7.58, 1.662, 8.93], [6.744, 5.853, 1.474], [4.263, 1.525, 7.344], [10.587, 0.02, 9.33], [10.435, 5.135, 4.482], [3.725, 3.98, 3.204], [1.978, 10.66, 0.595], [5.26, 9.792, 0.283], [9.817, 10.531, 3.837], [1.089, 3.298, 3.515], [7.952, 10.632, 5.911], [2.067, 5.21, 5.284], [6.083, 1.304, 4.124], [8.983, 7.173, 2.713], [3.562, 1.867, 10.046], [2.595, 8.056, 1.079], [1.128, 9.693, 3.134], [3.328, 6.599, 7.422], [5.289, 8.461, 5.715], [3.867, 10.442, 9.161], [1.177, 5.919, 11.084], [7.355, 5.382, 4.104], [4.156, 7.873, 9.86], [11.154, 7.83, 1.296], [10.017, 8.682, 6.023], [8.505, 3.47, 1.918], [7.063, 3.796, 10.868], [9.235, 5.794, 0.239], [1.533, 6.001, 2.701], [8.743, 4.166, 8.696], [2.0, 3.475, 0.823], [9.627, 2.568, 10.878], [6.149, 3.772, 6.958], [1.691, 0.744, 8.301], [6.352, 8.16, 3.104], [2.904, 1.314, 2.643], [0.959, 3.673, 9.471], [2.507, 10.806, 5.471], [10.784, 1.572, 1.815], [0.832, 9.23, 7.966], [0.551, 3.002, 6.177], [1.997, 8.019, 5.321], [8.116, 5.943, 6.503]], "Sr": [[5.472, 5.894, 6.063], [10.158, 2.204, 7.611], [7.553, 8.478, 6.859], [5.345, 3.348, 9.217], [6.27, 3.422, 3.138], [6.753, 1.362, 6.567], [10.667, 5.555, 9.319], [7.645, 7.137, 9.826], [7.353, 10.7, 3.285], [0.786, 1.506, 10.756], [3.497, 9.247, 7.09], [10.948, 4.247, 1.824], [10.962, 7.641, 3.999], [10.431, 10.344, 1.54], [1.886, 8.979, 10.163], [4.156, 0.599, 0.674], [3.866, 1.326, 4.85], [8.274, 10.751, 10.116], [2.349, 3.318, 7.628], [4.925, 7.537, 1.059], [0.458, 0.92, 4.114]]}}, "run_times": ["melt and quench on the learned potential PET-MAD-S 1.6 (with VASP's single points, to correct its pressure), 6 runs (97 to 99 atoms): 6,889 to 11,015 s each on 4 vCPUs (AMD EPYC).", "r²SCAN+rVV10 relaxation in VASP, 6 runs (97 to 99 atoms): 334 to 1,056 s each on 16 vCPUs (AMD EPYC, Intel Xeon).", "r²SCAN response to a field in VASP, 4 runs (97 to 99 atoms): 760 to 1,653 s each on 16 vCPUs (AMD EPYC, Intel Xeon).", "r²SCAN+rVV10 force constants in VASP, 4 runs (97 to 99 atoms): 484 to 660 s each on 16 vCPUs (AMD EPYC).", "r²SCAN+rVV10 elastic constants in VASP, 6 runs (97 to 99 atoms): 987 to 1,463 s each on 16 vCPUs (AMD EPYC, Intel Xeon).", "HSE06 levels in VASP, 4 runs (97 to 99 atoms): 202 to 339 s each on 16 vCPUs (AMD EPYC, Intel Xeon).", "r²SCAN optical spectrum in VASP, 4 runs (97 to 99 atoms): 599 to 920 s each on 16 vCPUs (AMD EPYC)."]}